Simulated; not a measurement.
{"series": "Ions by the loss of vinyl from Te(vinyl)X, in the gas", "what_changes": "the ligand X", "about": "These values are gathered from the members' own records, and the series may have further members that aren't given here. A pair of members is compared in the methods that have both. The methods disagree on it if two put it in opposite orders, each by more than any stated margin, and it's otherwise too close to tell if one is within that margin. Signs are counted likewise. A percentage is null where the mean size is within the margin. Agreement between methods doesn't show that they're right.", "quantities": [{"quantity": "the threshold at 0 K of dissociative attachment, with the electron on what is lost, in eV", "methods_and_checks": ["A threshold is the least energy that an electron has to bring for the parts at rest, with no barrier or resonance calculated, and a negative one means that the step gives out energy. Single points in PySCF, in a triple-zeta basis with diffuse functions (quadruple zeta for CCSD(T)), on ωB97X-D3(BJ) structures, with a shared spin–orbit shift and, unless the value is vertical, zero-point energy. A member may never have been made. Each ion has the lowest form that any start reached. Other isomers weren't searched for, and may lie lower. Thresholds of attachment aren't checked against measurements."], "members": [{"member": "e⁻ + TeH(vinyl) → TeH + C2H3⁻ (X = H)", "ωB97M-V": 1.85, "PBE0-D3(BJ)": 2.05, "r²SCAN-D4": 1.95, "B2GP-PLYP-D3(BJ)": 1.97, "CCSD(T)": 1.89}, {"member": "e⁻ + TeMe(vinyl) → TeMe + C2H3⁻ (X = Me)", "ωB97M-V": 1.89, "PBE0-D3(BJ)": 2.1, "r²SCAN-D4": 2.01, "B2GP-PLYP-D3(BJ)": 2.03, "CCSD(T)": 1.95}, {"member": "e⁻ + Te(vinyl)2 → Te(vinyl) + C2H3⁻ (X = vinyl, vinyl)", "ωB97M-V": 1.87, "PBE0-D3(BJ)": 2.06, "r²SCAN-D4": 1.96, "B2GP-PLYP-D3(BJ)": 2.02, "CCSD(T)": 1.94}, {"member": "e⁻ + Te(vinyl)Cl → TeCl + C2H3⁻ (X = Cl)", "ωB97M-V": 1.87, "PBE0-D3(BJ)": 2.08, "r²SCAN-D4": 1.99, "B2GP-PLYP-D3(BJ)": 2.01, "CCSD(T)": 1.94}], "agreement": {"margin": 0.05, "all methods": {"on_each_member's_sign": {"agree": 4, "disagree": 0}, "on_each_pair's_order": {"agree": 0, "disagree": 0, "too_close_to_tell": 6}}, "PBE0-D3(BJ) against ωB97M-V": {"on_each_member's_sign": {"agree": 4, "disagree": 0}, "on_each_pair's_order": {"agree": 0, "disagree": 0, "too_close_to_tell": 6}, "mean_difference": 0.202, "mean_absolute_difference_as_percent_of_the_mean_size": 10.8, "mean_absolute_difference_in_changes_between_members_as_percent_of_their_mean_size": null}, "r²SCAN-D4 against ωB97M-V": {"on_each_member's_sign": {"agree": 4, "disagree": 0}, "on_each_pair's_order": {"agree": 0, "disagree": 0, "too_close_to_tell": 6}, "mean_difference": 0.107, "mean_absolute_difference_as_percent_of_the_mean_size": 5.7, "mean_absolute_difference_in_changes_between_members_as_percent_of_their_mean_size": null}, "B2GP-PLYP-D3(BJ) against ωB97M-V": {"on_each_member's_sign": {"agree": 4, "disagree": 0}, "on_each_pair's_order": {"agree": 0, "disagree": 0, "too_close_to_tell": 6}, "mean_difference": 0.137, "mean_absolute_difference_as_percent_of_the_mean_size": 7.4, "mean_absolute_difference_in_changes_between_members_as_percent_of_their_mean_size": null}, "CCSD(T) against ωB97M-V": {"on_each_member's_sign": {"agree": 4, "disagree": 0}, "on_each_pair's_order": {"agree": 0, "disagree": 0, "too_close_to_tell": 6}, "mean_difference": 0.06, "mean_absolute_difference_as_percent_of_the_mean_size": 3.2, "mean_absolute_difference_in_changes_between_members_as_percent_of_their_mean_size": null}}}, {"quantity": "the threshold at 0 K of dissociative ionisation, in eV", "methods_and_checks": ["A threshold is the least energy that an electron has to bring for the parts at rest, with no barrier or resonance calculated, and a negative one means that the step gives out energy. Single points in PySCF, in a triple-zeta basis with diffuse functions (quadruple zeta for CCSD(T)), on ωB97X-D3(BJ) structures, with a shared spin–orbit shift and, unless the value is vertical, zero-point energy. A member may never have been made. Each ion has the lowest form that any start reached. Other isomers weren't searched for, and may lie lower. The check that follows covers only the members that are marked as within it. On 16 measured thresholds of dissociative ionisation (of halomethanes, three hydrides and three carbonyls), ωB97M-V is off by a mean of 0.25 eV (2.1%), which passes the limit of 3% that was set beforehand, as do its trends."], "members": [{"member": "e⁻ + TeH(vinyl) → TeH⁺ + C2H3 + 2 e⁻ (X = H)", "ωB97M-V": 11.61, "PBE0-D3(BJ)": 11.63, "r²SCAN-D4": 11.47, "B2GP-PLYP-D3(BJ)": 11.56, "CCSD(T)": 11.56}, {"member": "e⁻ + TeMe(vinyl) → TeMe⁺ + C2H3 + 2 e⁻ (X = Me)", "ωB97M-V": 10.96, "PBE0-D3(BJ)": 10.95, "r²SCAN-D4": 10.79, "B2GP-PLYP-D3(BJ)": 10.93, "CCSD(T)": 10.95}, {"member": "e⁻ + Te(vinyl)2 → Te(vinyl)⁺ + C2H3 + 2 e⁻ (X = vinyl, vinyl)", "ωB97M-V": 10.84, "PBE0-D3(BJ)": 10.79, "r²SCAN-D4": 10.6, "B2GP-PLYP-D3(BJ)": 10.82, "CCSD(T)": 10.87}, {"member": "e⁻ + Te(vinyl)Cl → TeCl⁺ + C2H3 + 2 e⁻ (X = Cl)", "ωB97M-V": 11.46, "PBE0-D3(BJ)": 11.43, "r²SCAN-D4": 11.24, "B2GP-PLYP-D3(BJ)": 11.43, "CCSD(T)": 11.45}], "agreement": {"margin": 0.05, "all methods": {"on_each_member's_sign": {"agree": 4, "disagree": 0}, "on_each_pair's_order": {"agree": 6, "disagree": 0}}, "PBE0-D3(BJ) against ωB97M-V": {"on_each_member's_sign": {"agree": 4, "disagree": 0}, "on_each_pair's_order": {"agree": 6, "disagree": 0}, "mean_difference": -0.0175, "mean_absolute_difference_as_percent_of_the_mean_size": 0.2, "mean_absolute_difference_in_changes_between_members_as_percent_of_their_mean_size": 8.2}, "r²SCAN-D4 against ωB97M-V": {"on_each_member's_sign": {"agree": 4, "disagree": 0}, "on_each_pair's_order": {"agree": 6, "disagree": 0}, "mean_difference": -0.193, "mean_absolute_difference_as_percent_of_the_mean_size": 1.7, "mean_absolute_difference_in_changes_between_members_as_percent_of_their_mean_size": 12.5}, "B2GP-PLYP-D3(BJ) against ωB97M-V": {"on_each_member's_sign": {"agree": 4, "disagree": 0}, "on_each_pair's_order": {"agree": 6, "disagree": 0}, "mean_difference": -0.0325, "mean_absolute_difference_as_percent_of_the_mean_size": 0.3, "mean_absolute_difference_in_changes_between_members_as_percent_of_their_mean_size": 3.2}, "CCSD(T) against ωB97M-V": {"on_each_member's_sign": {"agree": 4, "disagree": 0}, "on_each_pair's_order": {"agree": 6, "disagree": 0}, "mean_difference": -0.01, "mean_absolute_difference_as_percent_of_the_mean_size": 0.2, "mean_absolute_difference_in_changes_between_members_as_percent_of_their_mean_size": 8.5}}}, {"quantity": "the threshold at 0 K of dissociative attachment, with the electron on what remains, in eV", "methods_and_checks": ["A threshold is the least energy that an electron has to bring for the parts at rest, with no barrier or resonance calculated, and a negative one means that the step gives out energy. Single points in PySCF, in a triple-zeta basis with diffuse functions (quadruple zeta for CCSD(T)), on ωB97X-D3(BJ) structures, with a shared spin–orbit shift and, unless the value is vertical, zero-point energy. A member may never have been made. Each ion has the lowest form that any start reached. Other isomers weren't searched for, and may lie lower. Thresholds of attachment aren't checked against measurements."], "members": [{"member": "e⁻ + TeH(vinyl) → TeH⁻ + C2H3 (X = H)", "ωB97M-V": 0.58, "PBE0-D3(BJ)": 0.59, "r²SCAN-D4": 0.42, "B2GP-PLYP-D3(BJ)": 0.64, "CCSD(T)": 0.56}, {"member": "e⁻ + TeMe(vinyl) → TeMe⁻ + C2H3 (X = Me)", "ωB97M-V": 0.97, "PBE0-D3(BJ)": 1.01, "r²SCAN-D4": 0.87, "B2GP-PLYP-D3(BJ)": 1.03, "CCSD(T)": 0.95}, {"member": "e⁻ + Te(vinyl)2 → Te(vinyl)⁻ + C2H3 (X = vinyl, vinyl)", "ωB97M-V": 0.68, "PBE0-D3(BJ)": 0.69, "r²SCAN-D4": 0.51, "B2GP-PLYP-D3(BJ)": 0.73, "CCSD(T)": 0.65}, {"member": "e⁻ + Te(vinyl)Cl → TeCl⁻ + C2H3 (X = Cl)", "ωB97M-V": 0.27, "PBE0-D3(BJ)": 0.34, "r²SCAN-D4": 0.21, "B2GP-PLYP-D3(BJ)": 0.35, "CCSD(T)": 0.28}], "agreement": {"margin": 0.05, "all methods": {"on_each_member's_sign": {"agree": 4, "disagree": 0}, "on_each_pair's_order": {"agree": 6, "disagree": 0}}, "PBE0-D3(BJ) against ωB97M-V": {"on_each_member's_sign": {"agree": 4, "disagree": 0}, "on_each_pair's_order": {"agree": 6, "disagree": 0}, "mean_difference": 0.0325, "mean_absolute_difference_as_percent_of_the_mean_size": 5.2, "mean_absolute_difference_in_changes_between_members_as_percent_of_their_mean_size": 9.5}, "r²SCAN-D4 against ωB97M-V": {"on_each_member's_sign": {"agree": 4, "disagree": 0}, "on_each_pair's_order": {"agree": 6, "disagree": 0}, "mean_difference": -0.122, "mean_absolute_difference_as_percent_of_the_mean_size": 19.6, "mean_absolute_difference_in_changes_between_members_as_percent_of_their_mean_size": 17.7}, "B2GP-PLYP-D3(BJ) against ωB97M-V": {"on_each_member's_sign": {"agree": 4, "disagree": 0}, "on_each_pair's_order": {"agree": 6, "disagree": 0}, "mean_difference": 0.0625, "mean_absolute_difference_as_percent_of_the_mean_size": 10.0, "mean_absolute_difference_in_changes_between_members_as_percent_of_their_mean_size": 4.1}, "CCSD(T) against ωB97M-V": {"on_each_member's_sign": {"agree": 4, "disagree": 0}, "on_each_pair's_order": {"agree": 6, "disagree": 0}, "mean_difference": -0.015, "mean_absolute_difference_as_percent_of_the_mean_size": 3.2, "mean_absolute_difference_in_changes_between_members_as_percent_of_their_mean_size": 5.5}}}]}